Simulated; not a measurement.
{"formula": "WO3", "space_group": "P2_1/c", "property": "Seebeck coefficient against doping and temperature", "of": {"carriers": "holes"}, "method": {"name": "Boltzmann equation at a constant relaxation time, on HSE06's bands with spin–orbit coupling, as our own script fitted them to its levels and r²SCAN's", "program": "The DFT code and BoltzTraP2 26.3.1"}, "notes": ["BoltzTraP2 interpolated the bands from 295 k-points that symmetry leaves distinct, and misses further points near the edges by about 2 meV.", "Each mass is that of one parabolic band with as many holes and the same conductivity or Seebeck coefficient.", "The values without an axis are for grains of all orientations side by side. In so low a symmetry the axes are the conductivity's principal ones, which are found anew at each doping and temperature.", "While one sign of carrier conducts, the coefficient depends on how the relaxation time changes with energy, and not on its length. The second set of values has scattering in proportion to the density of states, which in doped crystals missed measurements by more, nearly always falling short, and sometimes had the wrong sign.", "Doping only moves the Fermi level in the static crystal's bands, which is crude at 10²¹ per cm³. Phonon drag and polarons are left out, and whether the crystal can be so doped or so heated isn't calculated.", "The remaining notes are on the crystal's structure and ground state.", "The gap in r²SCAN is typically 20 to 30% too narrow, by our tests."], "caution": "Some of these results are doubtful; see the notes after them.", "values": {"net_doping_per_cm3": [1e+18, 1e+19, 1e+20, 1e+21], "seebeck_coefficient_microvolt_per_K": {"300 K": [728, 530, 332, 144], "600 K": [815, 617, 419, 227], "900 K": [860, 662, 463, 267]}, "seebeck_coefficient_with_scattering_by_density_of_states_microvolt_per_K": {"300 K": [695, 497, 300, 108], "600 K": [770, 572, 374, 183], "900 K": [821, 623, 425, 232]}, "seebeck_coefficient_by_axis_microvolt_per_K": {"best conducting": {"300 K": [714, 516, 318, 124], "600 K": [788, 590, 392, 200], "900 K": [836, 638, 440, 245]}, "second": {"300 K": [734, 536, 338, 146], "600 K": [808, 610, 412, 217], "900 K": [842, 644, 446, 248]}, "third": {"300 K": [902, 705, 513, 320], "600 K": [940, 741, 542, 329], "900 K": [938, 740, 541, 335]}}, "conductivity_over_relaxation_time_1e18_per_ohm_m_s": {"300 K": [0.0098, 0.098, 0.98, 9.8], "600 K": [0.0097, 0.097, 0.97, 9.6], "900 K": [0.0094, 0.094, 0.94, 9.4]}, "conductivity_over_relaxation_time_by_axis_1e18_per_ohm_m_s": {"best conducting": {"300 K": [0.018, 0.18, 1.8, 17], "600 K": [0.015, 0.15, 1.5, 14], "900 K": [0.013, 0.13, 1.3, 12]}, "second": {"300 K": [0.01, 0.1, 1.0, 11], "600 K": [0.01, 0.1, 1.0, 10], "900 K": [0.0094, 0.094, 0.94, 9.2]}, "third": {"300 K": [0.001, 0.011, 0.11, 1.9], "600 K": [0.0039, 0.039, 0.39, 4.8], "900 K": [0.006, 0.06, 0.61, 6.6]}}, "fermi_level_below_the_valence_band_top_eV": {"300 K": [-0.16, -0.1, -0.03, 0.05], "600 K": [-0.36, -0.24, -0.12, 0.01], "900 K": [-0.59, -0.41, -0.23, -0.04]}, "conductivity_mass_in_electron_masses": {"300 K": [2.9, 2.9, 2.9, 2.9], "600 K": [2.9, 2.9, 2.9, 2.9], "900 K": [3.0, 3.0, 3.0, 3.0]}, "seebeck_mass_in_electron_masses": {"300 K": [6.1, 6.1, 6.1, 5.8], "600 K": [6.0, 6.1, 6.1, 6.1], "900 K": [5.7, 5.7, 5.7, 5.6]}, "highest_power_factor_over_relaxation_time_1e10_W_per_m_K2_s": {"300 K": 20, "600 K": 50, "900 K": 67}, "doping_at_that_power_factor_per_cm3": {"300 K": 1e+21, "600 K": 1e+21, "900 K": 1e+21}, "seebeck_coefficient_at_that_power_factor_microvolt_per_K": {"300 K": 144, "600 K": 227, "900 K": 267}, "gap_of_these_bands_eV": 2.85}, "structure": {"cell": {"a": 7.341, "b": 7.554, "c": 10.603, "beta": 133.12}, "sites": [["W", "4e", 0.0331, 0.0301, 0.2807], ["W", "4e", 0.4688, 0.5255, 0.7168], ["O", "4e", 0.0229, 0.2406, 0.7353], ["O", "4e", 0.2134, 0.0106, 0.9951], ["O", "4e", 0.2238, 0.0355, 0.5055], ["O", "4e", 0.2787, 0.5339, 0.2787], ["O", "4e", 0.2801, 0.5336, 0.7807], ["O", "4e", 0.5026, 0.7405, 0.2206]], "relaxed_in": "r²SCAN", "starting_structure": "a measured one from the Crystallography Open Database"}, "ground_state": {"method": "r²SCAN", "program": "dft", "energy_above_hull_meV_per_atom": 0, "magnetic_order": "none"}, "notes_on_the_results": {"notes": ["The bands are r²SCAN's, corrected by a fit to HSE06's own levels at 36 k-points. Near the edges the fit misses a point that is left out of it by about 2 meV, on average.", "The bands have a gap of 2.85 eV, against a gap of 1.96 eV in r²SCAN with spin–orbit coupling.", "Within 0.3 eV of their top, the valence bands have maxima at Γ (one valley, shared by 2 bands), at Γ (one valley, 0.09 eV lower), at Γ (one valley, 0.12 eV lower) and at Γ (one valley, 0.20 eV lower).", "The highest power factor is sought among the dopings of 10¹⁷ to 10²¹ per cm³ that give the coefficient the carriers' own sign, and leave the Fermi level within 0.5 eV of the gap. At 300, 600 and 900 K it is still rising at one of those limits."], "on_the_method": {"known_error": "In our only tests with gaps over 1 eV in r²SCAN, on three oxides and TiCoSb, whose gaps reach 2.2 eV, it fell short of all 14 measured coefficients, typically by a third."}}, "run_times": {"this_property": ["r²SCAN+SOC single point with band energies, 9 runs (32 atoms, 3×3×3 k-mesh): from 19 s (bands at 4 k-points) to 75 s (bands at 50 k-points) on 16 vCPUs (AMD EPYC), summing to 7.5 min.", "Gaussian-process model of a hybrid's correction to the bands, 3 runs: 2 to 3 s each on 4 vCPUs (AMD EPYC), summing to 7 s.", "HSE06+SOC single point with band energies, 5 runs (32 atoms, 12 k-points, bands at 6 k-points, light settings): 1.8 to 2.4 min each on 32 vCPUs (AMD EPYC), summing to 11 min.", "BoltzTraP2, band interpolation and Boltzmann transport (32 atoms, 30 bands, 295 irreducible k-points): 7 s on 4 vCPUs (AMD EPYC).", "BoltzTraP2, band interpolation and search for valleys (32 atoms, 30 bands, 295 irreducible k-points): 3 s on 4 vCPUs (AMD EPYC).", "Together these used 7.9 vCPU-hours."]}}